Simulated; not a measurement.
{"formula": "SrBiSbO6", "space_group": "P-31c", "property": "Mössbauer parameters", "of": {"nucleus": "121Sb"}, "method": {"name": "r²SCAN", "program": "dft", "known_error": "In our tests its isomer shifts missed 16 measured ones by 0.5 mm/s on average, and its quadrupole couplings missed 83 measured ones of various elements, three of them Sb's, by 10% in the median."}, "notes": ["The parameters are for atoms at rest. Velocities are for the γ ray of 37.13 keV. The coupling is eQVzz, for the ground level's tabulated quadrupole moment Q of −543 mb (Stone, IAEA, INDC(NDS)-0833, 2021).", "The isomer shift is against InSb, from the density at the nucleus by a straight line that is fitted to the measured shifts of 16 sites. In our tests that line put InSb itself at +0.47 mm/s, and not at zero. How well it ranks similar crystals hasn't been tested.", "Spin–orbit coupling is left out, which can move the gradients at and beside Bi and Sb. In our tests it moved some heavy elements' by next to nothing, and Bi's in Bi₂Se₃ by over half.", "The remaining notes are on the crystal's structure and ground state.", "The gap in r²SCAN is typically 20 to 30% too narrow, by our tests."], "structure": {"cell": {"a": 5.435, "c": 10.744}, "sites": [["Sr", "2b", 0, 0, 0], ["Bi", "2c", "1/3", "2/3", 0.25], ["Sb", "2d", "2/3", "1/3", 0.25], ["O", "12i", 0.0151, 0.3814, 0.6445]], "relaxed_in": "r²SCAN", "starting_structure": "a calculated one from the Alexandria database"}, "values": {"sites": {"Sb": {"isomer_shift_mm_per_s": 7.86, "quadrupole_coupling_mm_per_s": -1.37, "Vzz_1e21_V_per_m2": 3.13, "asymmetry": 0, "Vzz_axis": "along c"}}}, "ground_state": {"method": "r²SCAN", "program": "dft", "energy_above_hull_meV_per_atom": 14, "magnetic_order": "none"}, "notes_on_the_results": {"notes": ["By Löwdin's projections, Sb's valence shell holds 0.99 s and 1.77 p electrons, of which the p orbital along the axis of Vzz holds 0.58 electrons, and the two across it 0.59 each on average. These counts move charge from anions to cations, so they compare only between sites with like neighbours, and to about 0.03 electron. In our tests an imbalance of under 0.2 electron followed the gradient poorly. In a few test crystals an s electron was worth about −19 mm/s of shift, and a p electron +1."]}, "run_times": {"this_property": ["r²SCAN single point with electric field gradients (18 atoms, 196 k-points): 13 s on 4 vCPUs (AMD EPYC).", "r²SCAN single point (18 atoms, 196 k-points): 19 s on 4 vCPUs (AMD EPYC).", "Together these used 2.1 vCPU-minutes."]}}